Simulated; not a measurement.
{"formula": "LaFe3(BO3)4", "space_group": "R32", "property": "electronic permittivity and Born charges", "method": {"name": "HSE06 perturbation theory, with the ions held, on the structure from r²SCAN+U (U = 2.5 eV on Fe), in its magnetic order", "program": "dft", "known_error": "In our tests of HSE06 on 15 magnetic insulators, beside four in which it gave no value or didn't finish, the electronic permittivity was typically 6% from the measured one, and no crystal's mean error was much over 10%, except in two compounds of Eu, whose values were 20 and 51% too high."}, "notes": ["The indices and the reflectance, at normal incidence, hold well below the gap and above the vibrations, and the polarisability is by Clausius and Mossotti's relation. A single permittivity is a mean over directions, and the single index and the reflectance follow from the mean electronic permittivity. The principal indices are listed lowest first, and the birefringence is their spread.", "Tensors have x along a and y in the plane of a and b, and a Born tensor is that of the atom at its site's listed position, with a row for each direction of the field. An element's sites are numbered in the structure's order.", "The structure's stability wasn't tested in HSE06.", "The remaining notes are on the crystal's structure and ground state.", "In our tests on oxides, the gap in r²SCAN with a U missed measured ones by 0.5 eV on average, and was about as often too wide as too narrow.", "r²SCAN+U can choose the wrong magnetic order, or give one to a crystal that really has none."], "values": {"electronic_permittivity": 3.9, "refractive_index": 1.97, "principal_refractive_indices": [1.915, 2.002, 2.002], "birefringence": 0.087, "reflectance_below_the_gap": 0.107, "electronic_polarisability_Å3_per_formula_unit": 24.2, "electronic_permittivity_tensor": [[4.01, 0, 0], [0, 4.01, 0], [0, 0, 3.67]], "born_charges_e": [{"site": "La", "mean": 4.22, "tensor": [[4.21, 0, 0], [0, 4.21, 0], [0, 0, 4.24]]}, {"site": "Fe", "mean": 3.88, "tensor": [[3.81, 0, 0], [0, 3.77, 0.06], [0, 0.01, 4.06]]}, {"site": "B1", "mean": 2.62, "tensor": [[3.59, 0, 0], [0, 3.59, 0], [0, 0, 0.69]]}, {"site": "B2", "mean": 2.49, "tensor": [[3.24, 0, 0], [0, 3.26, 0.22], [0, 0.4, 0.97]]}, {"site": "O1", "mean": -2.15, "tensor": [[-3.13, 0, 0], [0, -1.69, -0.3], [0, -0.36, -1.63]]}, {"site": "O2", "mean": -2.17, "tensor": [[-3.25, 0, 0], [0, -1.59, -0.57], [0, -0.49, -1.65]]}, {"site": "O3", "mean": -2.17, "tensor": [[-2.95, -0.21, -0.45], [-0.14, -1.85, -0.65], [-0.43, -0.57, -1.69]]}]}, "structure": {"cell": {"a": 9.643, "c": 7.686}, "sites": [["La", "3a", 0, 0, 0], ["Fe", "9d", 0.5507, 0, 0], ["B", "3b", 0, 0, 0.5], ["B", "9e", 0.4458, 0, 0.5], ["O", "9e", 0.5891, 0, 0.5], ["O", "9e", 0.8565, 0, 0.5], ["O", "18f", 0.026, 0.2163, 0.1879]], "relaxed_in": "r²SCAN+U (U = 2.5 eV on Fe)", "starting_structure": "a measured one from the Crystallography Open Database"}, "ground_state": {"method": "r²SCAN+U", "program": "dft", "energy_above_hull_meV_per_atom": 15, "magnetic_order": "antiferromagnetic"}, "run_times": {"this_property": ["HSE06 single point (40 atoms, 3×3×3 k-mesh, spin-polarised): 92 s on 16 vCPUs (AMD EPYC).", "HSE06 DFPT permittivity and Born charges with their ground state (40 atoms, 3×3×3 k-mesh, spin-polarised): 33 min on 32 vCPUs (Intel Xeon).", "Together these used 18 vCPU-hours."]}}